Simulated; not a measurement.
{"formula": "Zn4V2O9", "space_group": "P2_1", "property": "point defect", "of": {"defect": "O vacancy", "site": ["O", "2a", 0.0115, 0.1824, 0.0794]}, "method": {"name": "DD-RSH-CAM supercell at one k-point, with the atoms held where r²SCAN left them after a search in PBEsol, and corrected for its size", "program": "Our DFT code for the hybrid's energies, with VASP 6.6.1 for the search and the defect's orbitals, our DFT code for the band gap and the permittivities, and pydefect 0.10.1 for the correction", "known_error": "Seven anion vacancies' levels were 0.2 eV from measured ones on average. Those checks against measurement, and any on this hybrid's levels in the notes, took its energies from VASP, and weren't repeated with our DFT code's, which are used here."}, "notes": ["The remaining notes are on the crystal's structure and ground state.", "In our tests on thirteen oxides of pentavalent V, the gap in r²SCAN was from 13% narrower than the measured one to 30% wider, and more often wider."], "caution": "Some of these results are doubtful; see the notes after them.", "structure": {"cell": {"a": 9.668, "b": 8.135, "c": 10.326, "beta": 117.27}, "sites": [["Zn", "2a", 0.0635, 0, 0.2366], ["Zn", "2a", 0.0664, 0.3882, 0.2273], ["Zn", "2a", 0.1936, 0.7517, 0.0823], ["Zn", "2a", 0.2518, 0.0068, 0.7402], ["Zn", "2a", 0.2607, 0.3816, 0.7376], ["Zn", "2a", 0.285, 0.7031, 0.3885], ["Zn", "2a", 0.3976, 0.4536, 0.2069], ["Zn", "2a", 0.4403, 0.0301, 0.2824], ["V", "2a", 0.0425, 0.7037, 0.5565], ["V", "2a", 0.144, 0.1748, 0.0035], ["V", "2a", 0.3598, 0.1894, 0.5202], ["V", "2a", 0.4678, 0.6776, 0.9696], ["O", "2a", 0.0115, 0.1824, 0.0794], ["O", "2a", 0.0581, 0.878, 0.6616], ["O", "2a", 0.0796, 0.5307, 0.6683], ["O", "2a", 0.0716, 0.3144, 0.8707], ["O", "2a", 0.131, 0.1964, 0.6013], ["O", "2a", 0.1377, 0.9768, 0.9455], ["O", "2a", 0.1848, 0.718, 0.5096], ["O", "2a", 0.1863, 0.1892, 0.3658], ["O", "2a", 0.2214, 0.5411, 0.2342], ["O", "2a", 0.2591, 0.8911, 0.2555], ["O", "2a", 0.3205, 0.2277, 0.1486], ["O", "2a", 0.3456, 0.195, 0.8852], ["O", "2a", 0.3461, 0.6294, 0.0454], ["O", "2a", 0.3825, 0.3713, 0.6076], ["O", "2a", 0.3972, 0.0253, 0.6404], ["O", "2a", 0.4154, 0.8555, 0.878], ["O", "2a", 0.4482, 0.5263, 0.8454], ["O", "2a", 0.4987, 0.1765, 0.4597]], "relaxed_in": "r²SCAN", "starting_structure": "a measured one from the Crystallography Open Database"}, "values": {"host_band_gap_eV": 5.65, "stable_charges": [2, 1, 0], "further_charges_may_be_stable": true, "transition_levels": [{"charges": "+2/+1", "above_valence_band_eV": 2.71, "below_conduction_band_eV": 2.94}, {"charges": "+1/0", "above_valence_band_eV": null, "below_conduction_band_eV": null}]}, "ground_state": {"method": "r²SCAN", "program": "our DFT code", "energy_above_hull_meV_per_atom": 8, "magnetic_order": "none"}, "notes_on_the_results": {"notes": ["Charges from +2 to 0 were calculated, in a supercell of 120 atoms whose images lie 10.4 Å apart. There, at one mean-value k-point, away from Γ, VASP relaxed eight defect structures with PBEsol, and then, with r²SCAN, the best at each charge that the defect held. A relaxation stops, often at its first step in the second functional, once it is predicted to gain under 4 meV more in the first or 8 meV in the second, and that gain is counted. One that runs out of steps may have up to 50 meV left. The size correction (after Kumagai and Oba) uses a static permittivity of 10.6 to 14.1 by axis. Of three sites it is on the one that is lowest at a charge of +2, by 0.64 and 1.20 eV in PBEsol. Its other charges were started only there, and on another site its levels may differ. Of the 18 sites that O has, only three were calculated.", "VASP then ran DD-RSH-CAM on four of the defect's structures and on the perfect cell, with the atoms held. Those are the states that were stable in r²SCAN or might become so, and the hybrid hasn't tested any other charge. The valence-band top is the perfect cell's highest level, moved by r²SCAN's step from its k-point to the true top, and the gap of 5.6 eV is DD-RSH-CAM's by our DFT code. DD-RSH-CAM's share of exact exchange falls from 100% at short range to 23% at long range, which is the inverse of the crystal's electronic permittivity, and is half way between at 0.4 Å. Where a band edge is made of d levels whose shell isn't full, DD-RSH-CAM's gap can be far too wide: by 1 to 3 eV in the monoxides from MnO to NiO (Liu et al., 2020, J. Phys.: Condens. Matter 32, 015502). In our tests it is 0.7 eV too wide in TiO₂, whose shell is empty, and in LiCoO₂, whose cobalt has no moment, it is 6.5 eV where HSE06 gives 4.2. Our DFT code then ran each of VASP's DD-RSH-CAM supercells again, with its own PAW files, starting from VASP's spins, and sought no other spin. The hybrid's energies and forces, the potentials for its size corrections and the perfect cell's levels are all our DFT code's. VASP's runs give only the shapes and heights of the defect's orbitals, which decide whether a state counts, and the atoms' shares of the spin.", "As the Fermi level rises through the gap, the defect's charge seems to go from +2 to +1, then 0. (+2/+1) lies 2.71 eV above the valence-band top and 2.94 eV below the conduction-band bottom. No negative state was found to be stable in the gap.", "At a charge of +2, its nearest V (at first 1.78 Å away) moves about 0.65 Å outwards, and its 3 nearest Zn (at first 2.00 to 2.16 Å away) move by 0.1 to 0.4 Å outwards. At a charge of +1, with one unpaired electron and 85% of the atoms' spin on one V, its nearest V (at first 1.78 Å away) moves about 0.6 Å outwards, and its 3 nearest Zn (at first 2.00 to 2.16 Å away) move by up to 0.4 Å outwards. At a charge of 0, its nearest V (at first 1.78 Å away) moves about 0.05 Å inwards, and its 3 nearest Zn (at first 2.00 to 2.16 Å away) move by up to 0.2 Å outwards and 0.4 Å inwards.", "At a charge of +1, DD-RSH-CAM leaves a force of 2.0 eV/Å, net of any in the perfect cell, on an atom, so that state might gain up to some tenths of an eV by relaxing.", "No run was made at a negative charge, since the search stops where PBEsol shows no level of the defect's own for more electrons, so such a state isn't ruled out.", "The study in r²SCAN has these doubts, which the hybrid hasn't tested. A separate search, for the crystal's neutral vacancies, which our DFT code relaxed from a learned potential's guesses, found this defect lower, with a formation energy at the valence-band top of 1.60 eV at a charge of 0, though perhaps on another site. So a stable charge or a level may be missing or wrong here.", "At some charges this defect may have a lower structure than the one that is described here, on this site or another. So the values that this is likeliest to change aren't given, and the others are for the structures that were found."]}, "run_times": {"this_property": ["Our DFT code, r²SCAN DFPT permittivity and Born charges with their ground state (60 atoms, 24 k-points, further k-points of its own for the field's response): 2.0 min on 16 vCPUs (AMD EPYC).", "Our DFT code, RPA@r²SCAN dielectric matrix at one q-point with its ground state (60 atoms, 1 k-point, 3,011 empty bands, 100 eV screening cutoff): 3.2 min on 16 vCPUs (AMD EPYC).", "Our DFT code, DD-RSH-CAM single point (60 atoms, 20 k-points): 16 min on 32 vCPUs (AMD EPYC).", "Our DFT code, DD-RSH-CAM's screened stand-in single point with band energies (60 atoms, 20 k-points, bands at 2 k-points): 72 min on 32 vCPUs (AMD EPYC).", "Our DFT code, r²SCAN single point (60 atoms, 16 k-points): 45 s on 4 vCPUs (Intel Xeon 6975P-C).", "Our DFT code, HSE06 single point with band energies (60 atoms, 20 k-points, bands at 2 k-points): 34 min on 32 vCPUs (AMD EPYC).", "Our DFT code, r²SCAN single point with band energies (60 atoms, 30 k-points, bands at 4 k-points): 80 s on 4 vCPUs (AMD EPYC 9R45).", "Our DFT code, r²SCAN DFPT Γ-point phonons, permittivity and Born charges with their ground state (60 atoms, 24 k-points, further k-points of its own for the field's response): 14 min on 16 vCPUs (AMD EPYC).", "pydefect, finite-size charge corrections, 15 runs: 2 to 5 s each on 4 vCPUs, summing to 44 s.", "pydefect, finite-size charge corrections, 3 runs: 2 to 3 s each on 16 vCPUs, summing to 8 s.", "Our DFT code, DD-RSH-CAM single point of a supercell, 5 runs (1 k-point): from 9.6 min (119 atoms) to 2.4 h (119 atoms, spin-polarised) on 4 vCPUs (Intel Xeon), summing to 4.9 h.", "Its runs, timed or not, include those on the perfect crystal, and the semilocal search for the defect's structures."]}}